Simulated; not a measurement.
{"step": "CH2CO* + O* → CHCO* + OH*", "face": "Mo(110)", "about": "Part of a network of reactions for the thermal atomic layer deposition of Mo on itself. The slab was cut from the crystal at rev-vdW-DF2's lattice (a = 3.149 Å), and is 6.7 Å thick, with its lowest 50% of atoms held. In rev-vdW-DF2's tests of this slab with Cl, CO and an adatom, a finer k-mesh than the energies' moved an energy of adsorption by up to 0.03 eV (1.5%), a wider cell (where the site was the same) by 0.02 eV (0.8%), and more held layers by 0.02 eV (0.9%), where the percentages are of those energies' mean size. ", "method": "Plane-wave PAW DFT in our DFT code. rev-vdW-DF2 made the structures and vibrations, from starts that learned potentials proposed, and r²SCAN+rVV10, optB88-vdW and RPBE are single points on those structures. optB88-vdW is close kin to rev-vdW-DF2, so their agreement shows little, and RPBE has no dispersion, so it binds large fragments too weakly. A star marks what is adsorbed. Each fragment is alone in its cell on a clean face, where a film that grows is crowded and rough. Energies are electronic, with no zero-point energy unless they say so. The slab is Mo64, with its lowest 32 atoms held, in a cell of 1.12 nm² by 22.5 Å, with a dipole correction. Its k-mesh is 2×2 shifted for structures and 3×3 for energies, which are extrapolated from a Gaussian smearing of 0.2 eV. Each energy had a search for lower electronic states. rev-vdW-DF2's also tested for a magnet, and the other methods have spin only where it found one. Wavenumbers are with the slab held still, so by the reduced mass the stretch of a bond to one of its atoms is too low, by up to about half where that atom is much the lighter. Reactants and products are each at their lowest found, and apart, from runs that aren't among those timed here. Atoms count as bonded within 1.22 times the sum of their covalent radii plus 0.1 Å, and hollows of different stacking aren't told apart.", "search": "The learned potential PET-MAD began 18 scans and 40 guesses with the bonds half made, and refined the lowest, which it also tried at 24 other places. Another learned potential climbed from 32 copies of the lowest tops. DFT tried 3 of the lowest paths, and a lower one may exist. Moves between sites and conformers are taken to be faster than the step. One calculator jumped between all these structures, which is the likely cause of any warning on its trajectory's energy.", "known_errors": ["Against 15 barriers of small molecules on Ru, Rh, Ir and NiAl, derived from measurements (three are those of functionals that match molecular beams, one of them RPBE), the mean absolute error was 0.41 eV (46% of the mean size) in rev-vdW-DF2, 0.50 (55%) in r²SCAN+rVV10, 0.35 (39%) in optB88-vdW and 0.16 (18%) in RPBE. On average rev-vdW-DF2 put the 7 from the gas 0.56 eV (77%) too low, the 5 splittings on the surface 0.29 eV (31%) too low and the 3 recombinations 0.28 eV (22%) too high. In rev-vdW-DF2, 29 differences between them of over 0.2 eV (0.87 on average) were 58% off, and 86% had the right sign. So rev-vdW-DF2 missed our pass mark (0.2 eV and 25%, with differences under 50% off and 85% right in sign). RPBE met it. Trends between faces are barely tested. No measured case had a halogen, a precursor or a large ligand, or was on Mo or a silicide.", "A random 162 steps were searched again on PET-MAD alone, about three times as hard and from another seed. In rev-vdW-DF2 its top was over 0.1 eV lower (about 14% of a typical barrier) in 24, and that much higher in 11. Only 10 of the lower ones were converged saddles that lead to the products, and those were at most 0.5 eV lower.", "As a test of the program alone, VASP made r²SCAN+rVV10 single points on the same structures for 1099 steps of smaller fragments without spin. Its barriers differed from our DFT code's by a mean 0.004 eV (0.6% of their mean size), and by at most 0.03."], "outcome": "The top is a saddle that was converged on DFT's forces, with a negative curvature along its mode. DFT relaxations from its two sides gave the structures before and after it. Those could stop at 0.05 eV/Å, so either may be a shelf and no true minimum.", "top_above_the_reactants_eV": {"rev-vdW-DF2": 1.46, "r²SCAN+rVV10": 1.52, "optB88-vdW": 1.62, "RPBE": 1.47, "range": "0.16 eV, 11% of their mean size (0.16 eV without RPBE)"}, "reaction_energy_eV": {"rev-vdW-DF2": 0.54, "r²SCAN+rVV10": 0.52, "optB88-vdW": 0.65, "RPBE": 0.51, "range": "0.14 eV, 25% of their mean size (0.13 eV without RPBE)", "signs": "agree"}, "rates": {"about": "By transition-state theory, at kT/h over the highest in free energy of the top and the two sides, with no tunnelling, diffusion or count of equivalent paths. Where two fragments meet, a constant is per site, and is to be multiplied by both coverages. The adsorbate's atoms vibrate harmonically on a rigid slab, with imaginary modes and those under 50 cm⁻¹ raised to that, which understates the entropy of what is loosely bound.", "°C": [200, 300, 400], "forward": {"rev-vdW-DF2_zero_point_change_to_the_top_eV": -0.18, "rev-vdW-DF2_prefactor_over_the_top_at_300_°C_per_s": "1.6e+13", "log10_rate_constant_per_s": {"rev-vdW-DF2": [-0.5, 1.9, 3.7], "r²SCAN+rVV10": [-1.1, 1.4, 3.2], "optB88-vdW": [-2.2, 0.6, 2.5], "RPBE": [-0.6, 1.8, 3.6], "range": [1.7, 1.3, 1.2], "range_without_RPBE": [1.7, 1.3, 1.2]}}, "backward": {"rev-vdW-DF2_zero_point_change_to_the_top_eV": -0.16, "rev-vdW-DF2_prefactor_over_the_top_at_300_°C_per_s": "8.8e+12", "log10_rate_constant_per_s": {"rev-vdW-DF2": [4.8, 6.2, 7.3], "r²SCAN+rVV10": [3.9, 5.5, 6.7], "optB88-vdW": [4.2, 5.8, 6.9], "RPBE": [4.4, 5.9, 7.0], "range": [0.9, 0.7, 0.6], "range_without_RPBE": [0.9, 0.7, 0.6]}}}, "in_rev-vdW-DF2": {"apart": {"CH2CO*": "C to 1 Mo; C to 3 Mo; O to 2 Mo", "O*": "O to 3 Mo", "CHCO*": "C to 3 Mo (×2); O to 1 Mo", "OH*": "O to 3 Mo"}, "along_the_path": {"before": {"eV_against_the_top_on_the_structures_mesh": -1.1, "parting_C1–H3_Å": 1.12, "forming_H3–O6_Å": 2.35, "bonded": "C to 2 Mo; C to 3 Mo; O to 1 Mo; O to 3 Mo"}, "top": {"eV_against_the_top_on_the_structures_mesh": 0.0, "parting_C1–H3_Å": 1.5, "forming_H3–O6_Å": 1.28, "bonded": "C to 3 Mo (×2); H to 1 Mo; O to 1 Mo; O to 3 Mo"}, "after": {"eV_against_the_top_on_the_structures_mesh": -0.88, "parting_C1–H3_Å": 3.09, "forming_H3–O6_Å": 0.97, "bonded": "C to 3 Mo (×2); O to 1 Mo; O to 3 Mo"}}, "at_the_top": {"bonds_to_the_slab_Å": {"C1–Mo(s)": [2.26, 2.41, 2.5], "H3–Mo(s)": [2.0], "C4–Mo(s)": [2.15, 2.23, 2.36], "O5–Mo(s)": [2.2], "O6–Mo(s)": [2.1, 2.11, 2.22]}, "own_bonds_Å": {"C1–H2": 1.1, "C1–C4": 1.44, "C4–O5": 1.29}, "bader_charge_e": -2.1, "bader_charges_e": {"C1": -0.6, "H2": 0.08, "H3": 0.37, "C4": 0.2, "O5": -1.04, "O6": -1.12}, "work_function_eV": {"clean": 4.84, "with_it": 4.88}, "d_band_centre_of_the_bonded_atoms_when_clean_eV": -0.21, "largest_move_of_a_slab_atom_Å": 0.17, "wavenumbers_cm-1": "1497i 157 191 251 260 281 314 357 373 472 585 698 847 1002 1109 1311 1389 2937", "structure_Å": "C1 0.00 0.00 1.73; H2 -0.11 0.33 2.78; H3 -1.46 -0.31 1.63; C4 1.11 -0.90 1.52; O5 2.05 -1.39 2.25; O6 -2.70 -0.09 1.36; Mo(s) 1.45 0.91 0.03; Mo(s) -1.22 0.95 0.09; Mo(s) -0.27 -1.80 0.01; Mo(s) 2.51 -1.74 0.13; Mo(s) -4.00 0.92 0.05; Mo(s) -3.02 -1.72 0.06"}}, "run_times": ["a search for a fragment's poses with the learned potential PET-MAD (69 atoms): 144 s on 16 vCPUs (AMD EPYC).", "a search for a step's saddles with the learned potential PET-MAD (70 atoms): 315 s on 16 vCPUs (AMD EPYC).", "rev-vdW-DF2 search for a saddle and its ends in our DFT code, with the learned potential PET-MAD choosing the steps, 2 runs (70 atoms): 532 to 901 s each on 16 vCPUs (AMD EPYC).", "rev-vdW-DF2 relaxation of a slab in our DFT code (64 atoms): 29 s on 16 vCPUs (AMD EPYC).", "rev-vdW-DF2 single point on a slab in our DFT code, with a search for lower electronic states, 3 runs (64 to 70 atoms): 19 to 429 s each on 16 vCPUs (AMD EPYC).", "r²SCAN+rVV10 single point on a slab in our DFT code, with a search for lower electronic states, 2 runs (64 to 70 atoms): 123 to 201 s each on 16 vCPUs (AMD EPYC).", "optB88-vdW single point on a slab in our DFT code, with a search for lower electronic states, 2 runs (64 to 70 atoms): 37 to 70 s each on 16 vCPUs (AMD EPYC).", "RPBE single point on a slab in our DFT code, with a search for lower electronic states, 2 runs (64 to 70 atoms): 32 to 48 s each on 16 vCPUs (AMD EPYC).", "searches for saddles and their ends with a learned potential, and not DFT (70 atoms): 11 s on one shared H100.", "rev-vdW-DF2 force constants of an adsorbate by finite differences in our DFT code (70 atoms): 710 s on 16 vCPUs (AMD EPYC)."]}